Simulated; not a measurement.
{"formula": "CdS", "space_group": "P6_3mc", "property": "the electronic and static permittivities, Born charges and optical vibrations at Γ", "method": {"name": "the dielectric response, starting from the crystal as relaxed in PBEsol", "program": "our DFT code", "run_in": "PBEsol", "as_run": ["Our DFT code calculated the response to a field and the vibrations at Γ by perturbation theory in PBEsol, for the relaxed crystal. The k-mesh may be coarse for the vibrations. It wasn't refined further, since a small error in their forces would change the static permittivity by under 4%."], "by_quantity": ["birefringence: PBEsol, of the electrons alone, at long wavelengths; in size", "refractive index: PBEsol, of the electrons alone, at long wavelengths"], "in_general": "Perturbation theory gives the electronic permittivity and, except in most magnets, the Born charges. Where it can't take the ground state's functional, another stands in. Harmonic vibrations give the ions' part. Against measurements, r²SCAN's electronic permittivity was typically 5% off (HSE06's 2%), at worst 31% high or 66% low, and the top frequency 3%. Across 120 crystals, r²SCAN's static permittivity was typically 4% off below 20, and 21% above. Our DFT code gives the electrons' response and force constants. A repeat uses VASP. Our own scripts take slopes where runs give only forces or Berry phases, impose symmetry and sum rules, find the modes, and apply Gonze and Lee's formulas.", "caveats": ["In our tests r²SCAN's ε∞ was 7% above measurement in GaAs, but 29% in Cu₂O, whose band edge has d states."]}, "caution": "Some of these results are doubtful; see the notes after them.", "structure": {"cell": {"a": 4.126, "c": 6.704}, "sites": [["Cd", "2b", "1/3", "2/3", 0], ["S", "2b", "1/3", "2/3", 0.3771]], "relaxed_in": "PBEsol", "starting_structure": "a measured one from the Crystallography Open Database"}, "values": {"electronic_permittivity": 6.26, "static_permittivity": 9.6, "refractive_index": 2.502, "birefringence": 0.016, "lowest_optical_vibration_at_Γ_in_cm⁻¹": 42, "highest_vibration_at_Γ_without_the_longitudinal_shift_in_cm⁻¹": 295, "highest_vibration_at_Γ_with_the_longitudinal_shift_in_cm⁻¹": 295}, "notes_on_the_results": {"notes": ["Our DFT code calculated the response to a field and the vibrations at Γ by perturbation theory in PBEsol, for the relaxed crystal. The k-mesh may be coarse for the vibrations. It wasn't refined further, since a small error in their forces would change the static permittivity by under 4%.", "Electronic permittivity ε∞, with the ions held: 6.23 in the plane of a and b and 6.31 along c, with a mean of 6.26. Well below the gap and above the vibrations, the mean gives a refractive index of 2.502, and the birefringence is 0.016, with the higher index for a field along c. In PBEsol, whose gaps are usually too narrow, the least direct gap is only 1.10 eV, so the index and the figures that follow from it may be too large. In our tests r²SCAN's ε∞ was 7% above measurement in GaAs, but 29% in Cu₂O, whose band edge has d states.", "Born charges in e, as means over directions: Cd +2.14, S −2.14. For a shift and a field along c they are +2.19 and −2.19.", "Static permittivity, with the ions free and the cell held: 9.39 in the plane of a and b and 10.0 along c, with a mean of 9.60. Of the 3.34 that the ions add to the mean, 2.11 comes from the vibration at 237 cm⁻¹ (kinetic energy 78% S and 22% Cd) and 1.23 from that at 228 cm⁻¹ (78% S and 22% Cd). The polar vibrations' mean frequency, weighted by what each adds and taken over inverse squares, is 233 cm⁻¹.", "Optical vibrations at Γ, without the longitudinal shift, in cm⁻¹: 42 (×2), 132, 228*, 237* (×2), 249 (×2), 295. Those marked * are infrared-active. The lowest one's kinetic energy is 83% Cd and 17% S, and the highest one's 97% S. With the field that a long polar wave brings, the polar vibrations reach 291 cm⁻¹ at most, so the highest frequency is still the 295 of one that isn't polar."], "on_the_method": {"caveats": ["In PBEsol, whose gaps are usually too narrow, the least direct gap is only 1.10 eV, so the index and the figures that follow from it may be too large."]}}, "run_times": {"this_calculation": ["Our DFT code, PBEsol DFPT Γ-point phonons, permittivity and Born charges with their ground state (4 atoms, 320 k-points, 1,568-point k-mesh for the field's response in a reduced basis): 79 s on 4 vCPUs (Intel Xeon)."]}}